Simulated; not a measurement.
{"formula": "YIn2Bi", "space_group": "P4/mmm", "property": "orbital make-up of the electronic states", "method": {"name": "r²SCAN+rVV10, with Löwdin's projections of the states", "program": "our DFT code", "known_error": "In our tests on 61 crystals, our DFT code and VASP agreed within 0.05 eV on a centre and 1 point on a share nine times in ten, but another choice of orbitals often changes a share by 10 to 60% of itself, and typically moves a centre by 0.1 eV, or by 0.3 for an early metal's d and 0.7 for a metal's p."}, "notes": ["Our DFT code projects the states on free atoms' orbitals, made orthogonal by Löwdin's method, and our own script averages over energy, so counts and shares are approximate.", "A shell's centre is the mean energy of the middle 80% of its filled states, over all its element's atoms, and its marks are the means around their 10% and 90% points. Its count includes its share of the bonds, so a formally empty shell has one too.", "Energies are from the Fermi level, and states are counted down to −17 eV. A shell may have gaps between its marks, so its centre is a mean and needn't be a level. Weight in a distant band can pull a mark far out, and the centre too.", "Densities of states are of both spins, and are converged to about 5%, except beside narrow peaks and in dips. Those at the Fermi level are averaged over about 0.1 eV, so beside a steep edge they take in its tail.", "The rest of the states lies in shells that aren't named, such as most elements' outer s, or in no orbital, as between the atoms. Most metals' empty p shells aren't projected on, so their neighbours' counts and shares take in part of that weight.", "The d shell of Y is wide enough to take in part of the neighbours' states, so its weight in the filled states and at the Fermi level can be too high.", "These states are calculated without spin–orbit coupling, which would split Bi 6p and In 5p."], "structure": {"cell": {"a": 4.653, "c": 4.849}, "sites": [["Y", "1a", 0, 0, 0], ["In", "2e", 0, 0.5, 0.5], ["Bi", "1c", 0.5, 0.5, 0]], "relaxed_in": "r²SCAN+rVV10", "starting_structure": "a calculated one from the Alexandria database"}, "values": {"filled_shells": {"Y 4d": {"electrons_per_atom": 2.2, "centre_eV": -2.54, "lower_mark_eV": -7.2, "upper_mark_eV": -0.4}, "In 5s": {"electrons_per_atom": 1.3, "centre_eV": -5.23, "lower_mark_eV": -7.8, "upper_mark_eV": -1.2}, "In 5p": {"electrons_per_atom": 1.9, "centre_eV": -3.24, "lower_mark_eV": null, "upper_mark_eV": -0.6}, "Bi 6s": {"electrons_per_atom": 1.7, "centre_eV": -11.18, "lower_mark_eV": -12.1, "upper_mark_eV": -4.6}, "Bi 6p": {"electrons_per_atom": 3.2, "centre_eV": -3.32, "lower_mark_eV": -6.6, "upper_mark_eV": -1.0}}, "states_at_the_fermi_level_per_eV_per_atom": 0.43, "mean_states_per_eV_per_atom_in_ranges_from_the_fermi_level": {"−1.5 to 0 eV": 0.45, "−0.3 to 0 eV": 0.49, "0 to 0.3 eV": 0.39, "0 to 1.5 eV": 0.52}, "shares_at_the_fermi_level_percent": {"In 5p": 32, "Y 4d": 30, "Bi 6p": 18, "In 5s": 12, "Bi 6s": 3, "the rest": 5}, "states_at_the_fermi_level_per_eV_per_atom_of_its_element": {"Y 4d": 0.51, "In 5s": 0.11, "In 5p": 0.28, "Bi 6s": 0.048, "Bi 6p": 0.3}}, "ground_state": {"method": "r²SCAN+rVV10", "program": "our DFT code", "energy_above_hull_meV_per_atom": 95, "magnetic_order": "none"}, "notes_on_the_results": {"notes": ["Part of In 5p lies far down, among the s bands, which pull its lower mark down to −9.1 eV, so that isn't given as a value.", "Within 1.5 eV of the Fermi level the density of states, per eV and atom and averaged over about 0.1 eV, is highest (0.70) at +1.25 eV. Within 1.5 eV of the Fermi level it is lowest (0.31) at −1.00 eV."]}, "run_times": {"this_property": ["Our DFT code, r²SCAN+rVV10 single point with density of states (4 atoms, 8×8×8 k-mesh, 14×14×14 k-mesh for the density of states): 28 s on 4 vCPUs (AMD EPYC)."]}}